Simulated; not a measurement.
{"formula": "AgRhO2", "space_group": "R-3m", "property": "point defect", "of": {"defect": "Ag on Rh's site"}, "method": {"name": "r²SCAN supercell at one k-point, searched from several starting structures in PBEsol, corrected for its size, and set against HSE06's band edges", "program": "VASP 6.6.1, with our DFT code for the band edges and the permittivity, and pydefect 0.10.1 for the correction", "known_error": "This sort of defect wasn't checked systematically, but donors' levels deeper than 0.1 eV were 0.4 eV from measured ones on average, and anion vacancies' 0.6 eV; formation energies were 0.5 eV off for Schottky and Frenkel pairs, nearly all in halides, and a like calculation of neutral oxygen vacancies was 0.8 eV off."}, "notes": ["Charges from +2 to −4 were calculated, in a supercell of 72 atoms whose images lie 9.9 Å apart. There, at one mean-value k-point, away from Γ, VASP relaxed 21 defect structures with PBEsol, and then, with r²SCAN, the best at each charge that the defect held. A relaxation stops, often at its first step in the second functional, once it is predicted to gain under 4 meV more in the first or 8 meV in the second, and that gain is counted. One that runs out of steps may have up to 50 meV left. The size correction (after Kumagai and Oba) uses a static permittivity of 11.8 to 12.4 by axis.", "Where Ag has a partly filled d or f shell, its levels are less sure, since r²SCAN misplaces such a shell.", "O₂ is taken as no richer than at 1000 K and 1 bar, and all else is at 0 K.", "Each charge's spin was chosen at a k-point that splits degenerate levels, and in PBEsol unless another came close there, so a higher one may be the true one. Only the nearest neighbours are listed, so longer bonds may be left out.", "The remaining notes are on the crystal's structure and ground state.", "r²SCAN puts Cu's and Ag's filled d levels too high, so such a compound's gap is typically 0.8 to 1.5 eV too narrow, and can close."], "structure": {"cell": {"a": 3.075, "c": 18.684}, "sites": [["Ag", "3a", 0, 0, 0], ["Rh", "3b", 0, 0, 0.5], ["O", "6c", 0, 0, 0.1126]], "relaxed_in": "r²SCAN", "starting_structure": "a calculated one from the Materials Project"}, "values": {"host_band_gap_eV": 2.11, "stable_charges": null, "transition_levels": [{"charges": "+1/0", "above_valence_band_eV": null, "below_conduction_band_eV": null}, {"charges": "0/-1", "above_valence_band_eV": null, "below_conduction_band_eV": null}, {"charges": "-1/-2", "above_valence_band_eV": null, "below_conduction_band_eV": null}], "formation_energy_with_fermi_level_at_valence_band_top_eV": {"+1": null, "0": null, "-1": null, "-2": 5.04}, "formation_energy_with_fermi_level_in_mid_gap_eV": null, "growth_for_these_energies": {"favours_the_defect": "most", "chemical_potentials_from_elements_at_0_K_eV": {"Ag": 0.0, "Rh": -0.67}, "in_equilibrium_with": ["elemental Ag", "O₂ gas at 1000 K and 1 bar"]}, "opposite_growth": {"chemical_potentials_from_elements_at_0_K_eV": {"Ag": 0.0, "Rh": -0.32}, "in_equilibrium_with": ["elemental Ag", "solid Rh₂O₃ from the Materials Project"], "adds_to_formation_energy_eV": 0.35}, "unpaired_electrons": {"+1": 1, "0": 2, "-1": 1, "-2": 0}}, "ground_state": {"method": "r²SCAN", "program": "our DFT code", "energy_above_hull_meV_per_atom": 0, "magnetic_order": "none"}, "notes_on_the_results": {"notes": ["Aligned by the mean electrostatic potential, HSE06's valence-band top lies 0.87 eV below r²SCAN's, and its conduction-band bottom 0.42 eV above r²SCAN's, whose gap is 0.82 eV with the supercell's settings. Unless it is said below, a deep level stays put while those edges move, so its depth changes by that edge's shift.", "At a charge of −2, it has 6 O at 2.27 Å, where Rh had 6 O at 2.04 Å. At a charge of −1, with one unpaired electron and 40% of the atoms' spin on one Ag, it has 6 O at 2.17 to 2.33 Å, where Rh had 6 O at 2.04 Å. At a charge of 0, with two unpaired electrons, it has 3 O at 2.14 Å, where Rh had 6 O at 2.04 Å (of which 3 O are now 2.84 to 2.88 Å away), and lies 1.1 Å off the site. At a charge of +1, with one unpaired electron, it has 3 O at 2.14 Å, where Rh had 6 O at 2.04 Å (of which 3 O are now 2.87 to 2.94 Å away), and lies 1.1 Å off the site.", "The following capture's numbers are only for information, and aren't settled, since the energy of one of its two charges isn't. At a charge of −1 the defect can capture a hole from the valence-band top, which frees 1.08 eV. The atoms then move, by 11.5 amu^½ Å in mass-weighted distance, and give 0.03 eV to phonons, so the emission peaks at 1.05 eV. Of that relaxation, 0.02 eV is the correction for the cell's size, mostly for the ions' polarisation beyond it. The motion and its forces are only those within the cell. They relax too little within the cell for the phonons' energy to be told from noise, but by a classical estimate the band is 0.09 eV wide at half its height at 300 K. The two states' parabolas cross 8.8 eV up, which is the classical barrier to capture without light. Any error in HSE06's gap passes into these energies. This isn't the light of a transition within Ag's own d or f shells, which wasn't calculated. With so little relaxation the barrier can't be told from noise either. In our tests in GaN, this method's emission peaks were 0.15 to 0.9 eV too low.", "This method gives each carrier all of its band edge's move from r²SCAN to HSE06, or none of it, though a carrier may really take a part. Carriers that several atoms near the defect share are given none, which may leave the calculated state too low at a charge of +2, +1, 0 and −1. Carriers in a wide orbital are given all of it, which raises the calculated state by 1.7 eV at a charge of +2, and may be too much. So the energy at a charge of +2, +1, 0 or −1 turns on that, and isn't settled. That leaves the list of stable charges, the formation energy in mid-gap and the levels (+1/0), (0/−1) and (−1/−2) unsettled.", "These numbers aren't settled, and are only for information. The charges that came out stable are +1, 0, −1 and −2. With the Fermi level at the valence-band top, the formation energy came out at 2.54 eV at a charge of +2, 1.25 eV at +1, 2.06 eV at 0 and 3.14 eV at −1. Counted from the valence-band top, the runs put the level (+1/0) at 0.81 eV, the level (0/−1) at 1.08 eV and the level (−1/−2) at 1.91 eV. In mid-gap the formation energy came out at 2.06 eV."]}, "run_times": {"this_property": ["Our DFT code, r²SCAN single point (4 atoms, 256 k-points): 4 s on 4 vCPUs (AMD EPYC).", "Our DFT code, HSE06 single point with band energies (4 atoms, 432 k-points, bands at 4 k-points): 52 s on 16 vCPUs (AMD EPYC).", "Our DFT code, r²SCAN single point with band energies (4 atoms, 432 k-points, bands at 4 k-points): 4 s on 4 vCPUs (AMD EPYC).", "Our DFT code, r²SCAN DFPT Γ-point phonons, permittivity and Born charges with their ground state (4 atoms, 400 k-points, further k-points of its own for the field's response): 33 s on 4 vCPUs (Intel Xeon).", "pydefect, finite-size charge corrections, 22 runs: 2 to 3 s each on 4 vCPUs (AMD EPYC), summing to 59 s.", "Its runs, timed or not, include those on the perfect crystal, and any on an element, but not those behind its hull of competing phases."]}}